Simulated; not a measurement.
{"formula": "TiGeO3", "space_group": "R-3", "property": "spin–orbit splittings at the band edges", "method": {"name": "r²SCAN with spin–orbit coupling", "program": "dft", "known_error": "In our tests on 11 semiconductors with no atom heavier than tellurium, r²SCAN's split-off energies were typically 5% under the measured ones (in Carrier and Wei, arXiv:cond-mat/0403409), while its gaps are usually too narrow, and its spin splittings have had only one test against measurement (Sakano et al., arXiv:1205.3005)."}, "notes": ["The bands, and so the gap, were made self-consistent with spin–orbit coupling, with no atom moved.", "The crystal has an inversion, which with time reversal keeps every level twofold, so no band's spins are split.", "Coordinates of k are in the reciprocal axes of the conventional cell.", "The remaining notes are on the crystal's structure and ground state.", "In our tests on oxides, the gap in r²SCAN with a U missed measured ones by 0.5 eV on average, and was about as often too wide as too narrow."], "values": {"r²SCAN_gap_without_the_coupling_eV": 1.17, "r²SCAN_gap_with_the_coupling_eV": 1.17, "valence_top_at": "Γ", "conduction_bottom_at": "near k = (0.5, −0.08, 0.08)", "valence_spin_splitting_meV": 0, "valence_spin_splitting_coefficient_α_eV_Å": 0, "conduction_spin_splitting_meV": 0, "conduction_spin_splitting_coefficient_α_eV_Å": 0}, "structure": {"cell": {"a": 4.975, "c": 19.351}, "sites": [["Ti", "6c", 0, 0, 0.1708], ["Ge", "6c", 0, 0, 0.3949], ["O", "18f", 0.0019, 0.34, 0.5547]], "relaxed_in": "r²SCAN+U+rVV10 (U = 1.4 eV on Ti)", "starting_structure": "a calculated one from the Materials Project"}, "ground_state": {"method": "r²SCAN+U+rVV10", "program": "dft", "energy_above_hull_meV_per_atom": 119, "magnetic_order": "none"}, "notes_on_the_results": {"notes": ["Without the coupling, neither edge is a threefold level that lies clear of the other bands, so no split-off energy is given."]}, "run_times": {"this_property": ["r²SCAN single point (10 atoms, 81 k-points): 4 s on 4 vCPUs (Intel Xeon 6975P-C).", "r²SCAN single point (10 atoms, 320 k-points): 5 s on 16 vCPUs (AMD EPYC).", "r²SCAN single point with band energies, 2 runs (10 atoms, 81 k-points): 6 s (bands at 26 k-points) and 33 s (bands at 99 k-points) on 4 vCPUs.", "r²SCAN+SOC single point with band energies (10 atoms, 81 k-points, with a search for the band edges over many further k-points): 9 s on 16 vCPUs (AMD EPYC).", "Together these used 6.6 vCPU-minutes."]}}